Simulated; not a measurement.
{"formula": "Ba2YGaTe5", "space_group": "Cmc2_1", "property": "point defect", "of": {"defect": "Ga on Y's site"}, "method": {"name": "DD-RSH-CAM supercell at one k-point, with the atoms held where r²SCAN+rVV10 left them after a search in PBEsol, and corrected for its size", "program": "VASP 6.6.1, with our DFT code for the band gap and the permittivities, and pydefect 0.10.1 for the correction", "known_error": "This sort of defect wasn't checked systematically, but donors' levels deeper than 0.1 eV were 0.4 eV from measured ones on average, and anion vacancies' 0.2 eV."}, "notes": ["Charges from +2 to −2 were calculated, in a supercell of 54 atoms whose images lie 12.1 Å apart. There, at one mean-value k-point, away from Γ, VASP relaxed 18 defect structures with PBEsol, and then, with r²SCAN+rVV10, the best at each charge that the defect held. A relaxation stops, often at its first step in the second functional, once it is predicted to gain under 4 meV more in the first or 8 meV in the second, and that gain is counted. One that runs out of steps may have up to 50 meV left. The size correction (after Kumagai and Oba) uses a static permittivity of 13.4 to 14.4 by axis.", "An electron that might trap itself beside it wasn't sought. This Ga has no valence electron left to give once the defect's charge is 0, so at +2 the further holes are on the host's atoms. Only the nearest neighbours are listed, so longer bonds may be left out.", "The remaining notes are on the crystal's structure and ground state.", "Without spin–orbit coupling, a narrow gap in r²SCAN+rVV10 of a compound of Sb, Te, Hg or Tl can be too wide as well as too narrow.", "With spin–orbit coupling a gap in r²SCAN+rVV10 is usually too narrow, so it needn't be nearer the real one than the gap without."], "caution": "Some of these results are doubtful; see the notes after them.", "structure": {"cell": {"a": 4.467, "b": 20.16, "c": 14.149}, "sites": [["Ba", "4a", 0, 0.1215, 0], ["Ba", "4a", 0, 0.1268, 0.3612], ["Y", "4a", 0, 0.204, 0.6625], ["Ga", "4a", 0, 0.4405, 0.2609], ["Te", "4a", 0, 0.0439, 0.653], ["Te", "4a", 0, 0.2969, 0.0175], ["Te", "4a", 0, 0.3126, 0.3168], ["Te", "4a", 0, 0.3518, 0.6795], ["Te", "4a", 0, 0.4984, 0.9207]], "relaxed_in": "r²SCAN+rVV10", "starting_structure": "a measured one from the Crystallography Open Database"}, "values": {"host_band_gap_eV": 1.35, "stable_charges": [2, 0], "transition_levels": [{"charges": "+2/0", "above_valence_band_eV": 0.08, "below_conduction_band_eV": 1.27}]}, "ground_state": {"method": "r²SCAN+rVV10", "program": "our DFT code", "energy_above_hull_meV_per_atom": 0, "magnetic_order": "none"}, "notes_on_the_results": {"notes": ["VASP then ran DD-RSH-CAM on five of the defect's structures and on the perfect cell, with the atoms held. Those are the states that were stable in r²SCAN or might become so, and the hybrid hasn't tested any other charge. The valence-band top is the perfect cell's highest level, moved by r²SCAN's step from its k-point to the true top, and the gap of 1.3 eV is DD-RSH-CAM's by our DFT code. These values leave out spin–orbit coupling, which narrows the ground state's gap by 0.23 eV. DD-RSH-CAM's share of exact exchange falls from 100% at short range to 13% at long range, which is the inverse of the crystal's electronic permittivity, and is half way between at 0.4 Å.", "As the Fermi level rises through the gap, the defect's charge goes from +2 to 0. (+2/0) lies 0.08 eV above the valence-band top and 1.27 eV below the conduction-band bottom. It takes more than one electron at once (negative U), and there the charge +1 lies 0.22 eV higher. No negative state was found to be stable in the gap (though the crossing (0/−1) lies only 0.10 eV inside the conduction band).", "Counting from the valence-band top, the study from r²SCAN+rVV10's energies, in HSE06's gap of 1.1 eV, has no level in the gap.", "At a charge of 0, it has 4 Te at 2.63 to 2.73 Å, where Y had 6 Te at 2.99 to 3.23 Å (of which 2 Te are now 3.86 Å away), and lies 0.7 Å off the site. At a charge of +2, it has 4 Te at 2.57 to 2.64 Å, where Y had 6 Te at 2.99 to 3.23 Å (of which 2 Te are now 3.54 to 4.29 Å away), and lies 1.1 Å off the site, and one Te atom has moved 1.3 Å towards the defect's site, and two Te have formed a bond of 2.78 Å.", "That near the valence-band top, and at so high a charge, (+2/0) may not lie in the gap at all, given the error of the correction for the cell's size."]}, "run_times": {"this_property": ["Our DFT code, r²SCAN DFPT permittivity and Born charges with their ground state (18 atoms, 81 k-points, further k-points of its own for the field's response): 3.2 min on 16 vCPUs (AMD EPYC).", "Our DFT code, RPA@r²SCAN dielectric matrix at one q-point with its ground state (18 atoms, 3 k-points, 2,658 empty bands, 100 eV screening cutoff): 8.6 min on 16 vCPUs (Intel Xeon).", "Our DFT code, DD-RSH-CAM single point (18 atoms, 24 k-points): 4.0 min on 32 vCPUs (AMD EPYC).", "Our DFT code, DD-RSH-CAM's screened stand-in single point with band energies (18 atoms, 24 k-points, bands at 1 k-point): 5.2 min on 32 vCPUs (AMD EPYC).", "Our DFT code, r²SCAN single point (18 atoms, 20 k-points): 29 s on 4 vCPUs (AMD EPYC).", "Our DFT code, r²SCAN single point (18 atoms, 81 k-points): 22 s on 16 vCPUs (AMD EPYC).", "Our DFT code, r²SCAN single point with band energies, 2 runs (18 atoms, 40 k-points): 23 s (bands at 16 k-points) and 54 s (bands at 66 k-points) on 16 vCPUs (AMD EPYC).", "Our DFT code, r²SCAN single point with band energies (18 atoms, 40 k-points, bands at 4 k-points): 37 s on 4 vCPUs (AMD EPYC 9R45).", "Our DFT code, HSE06 single point with band energies (18 atoms, 24 k-points, bands at 1 k-point): 4.0 min on 32 vCPUs (AMD EPYC).", "Our DFT code, r²SCAN DFPT Γ-point phonons, permittivity and Born charges with their ground state (18 atoms, 81 k-points, further k-points of its own for the field's response): 16 s on one H100 GPU.", "pydefect, finite-size charge corrections, 26 runs: 2 to 4 s each on 4 vCPUs (AMD EPYC), summing to 73 s.", "Its runs, timed or not, include those on the perfect crystal, and the semilocal search for the defect's structures."]}}